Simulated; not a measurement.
{"formula": "Cd3Ge5Cl16", "space_group": "Cm", "property": "Bader charges", "method": {"name": "r²SCAN+rVV10, with Bader's analysis of the density", "program": "our DFT code", "known_error": "In our tests on over 100 crystals, our DFT code's and VASP's mean charges of an element differed by 0.01 e in the median, and by about 0.3 e at most, in perchlorates, where our DFT code's match a calculation with all the electrons."}, "notes": ["A Bader charge is not an oxidation state: in a salt it's usually smaller, and in an alloy it also counts how the atoms share the space.", "Our own script averages the atoms' charges, and gives any maximum of the density on a bond between two like atoms of a non-metal or metalloid to those atoms.", "The remaining notes are on the crystal's structure and ground state.", "The gap of a halide in r²SCAN+rVV10 is typically 25 to 35% too narrow, by our tests."], "caution": "The crystal's structure or ground state is in some doubt; see the notes after the results.", "structure": {"cell": {"a": 13.562, "b": 7.741, "c": 12.524, "beta": 92.18}, "sites": [["Cd", "2a", 0, 0, 0], ["Cd", "4b", 0.0688, 0.2529, 0.5075], ["Ge", "2a", 0.3064, 0, 0.5062], ["Ge", "2a", 0.4978, 0, 0.256], ["Ge", "2a", 0.8354, 0, 0.7562], ["Ge", "4b", 0.2477, 0.2399, 0.0064], ["Cl", "2a", 0.1554, 0, 0.3888], ["Cl", "2a", 0.1655, 0, 0.8846], ["Cl", "2a", 0.3141, 0, 0.1324], ["Cl", "2a", 0.5066, 0, 0.6237], ["Cl", "2a", 0.6474, 0, 0.3819], ["Cl", "2a", 0.6834, 0, 0.8682], ["Cl", "2a", 0.8486, 0, 0.1189], ["Cl", "2a", 0.9912, 0, 0.6059], ["Cl", "4b", 0.0967, 0.2481, 0.1019], ["Cl", "4b", 0.2387, 0.2244, 0.6134], ["Cl", "4b", 0.4219, 0.278, 0.8588], ["Cl", "4b", 0.4295, 0.2355, 0.3559]], "relaxed_in": "r²SCAN+rVV10", "starting_structure": "a calculated one from the Alexandria database"}, "values": {"mean_charges_e": {"Cd": 1.22, "Ge": 1.18, "Cl": -0.6}, "mean_basin_volumes_Å3": {"Cd": 16.0, "Ge": 17.7, "Cl": 31.5}}, "ground_state": {"method": "r²SCAN+rVV10", "program": "our DFT code", "energy_above_hull_meV_per_atom": 54, "magnetic_order": "none"}, "notes_on_the_results": {"notes": ["The basins leave out 3% of the cell, where the density is under 0.001 electrons per bohr³.", "The remaining notes are on the crystal's structure and ground state.", "The crystal's strongest bonds, judged by their lengths, formed layers before its relaxation, and now form a three-dimensional network."]}, "run_times": {"this_property": ["Our DFT code, r²SCAN+rVV10 single point with Bader charges (24 atoms, 64 k-points): 42 s on 16 vCPUs (Intel Xeon)."]}}